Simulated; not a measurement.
{"formula": "CHLiO2", "space_group": "C2/c", "property": "electric field gradients and quadrupole couplings", "method": {"name": "r²SCAN+rVV10", "program": "dft", "known_error": "In our tests on 74 crystals, 83 quadrupole couplings of various elements lay typically 10% from the measured ones, and within 25% four times in five, though small ones can be far off."}, "notes": ["The gradients are for atoms at rest. Vzz is the tensor's principal value of largest size. A coupling is the size of eQVzz/h, for the isotope's tabulated quadrupole moment Q (Stone, IAEA, INDC(NDS)-0833, 2021). A site's number counts its element's sites in the structure's order.", "Our tests had no ²H. Where water or a CH₃, NH₃ or NH₄ group turns, a measured coupling is an average, and can be far smaller.", "The remaining notes are on the crystal's structure and ground state.", "The gap in r²SCAN+rVV10 is typically 20 to 30% too narrow, by our tests."], "values": {"sites": {"Li1": {"Vzz_1e21_V_per_m2": -0.071, "asymmetry": 0.23, "Vzz_axis": "at 20° to its shortest bond (to O)", "isotope": "7Li", "quadrupole_coupling_size_MHz": 0.069, "highest_NQR_line_MHz": 0.035}, "Li2": {"Vzz_1e21_V_per_m2": 0.114, "asymmetry": 0.13, "Vzz_axis": "at 70° to its shortest bond (to O)", "isotope": "7Li", "quadrupole_coupling_size_MHz": 0.11, "highest_NQR_line_MHz": 0.055}, "Li3": {"Vzz_1e21_V_per_m2": 0.062, "asymmetry": 0.45, "Vzz_axis": "at 75° to its shortest bond (to O)", "isotope": "7Li", "quadrupole_coupling_size_MHz": 0.06, "highest_NQR_line_MHz": 0.031}, "Li4": {"Vzz_1e21_V_per_m2": -0.081, "asymmetry": 0.36, "Vzz_axis": "at 86° to its shortest bond (to O)", "isotope": "7Li", "quadrupole_coupling_size_MHz": 0.079, "highest_NQR_line_MHz": 0.04}, "H1": {"Vzz_1e21_V_per_m2": 2.49, "asymmetry": 0.04, "isotope": "2H", "quadrupole_coupling_size_MHz": 0.172, "highest_NQR_line_MHz": 0.131}, "H2": {"Vzz_1e21_V_per_m2": 2.5, "asymmetry": 0.04, "isotope": "2H", "quadrupole_coupling_size_MHz": 0.173, "highest_NQR_line_MHz": 0.131}, "H3": {"Vzz_1e21_V_per_m2": 2.49, "asymmetry": 0.04, "isotope": "2H", "quadrupole_coupling_size_MHz": 0.172, "highest_NQR_line_MHz": 0.131}, "H4": {"Vzz_1e21_V_per_m2": 2.53, "asymmetry": 0.04, "isotope": "2H", "quadrupole_coupling_size_MHz": 0.175, "highest_NQR_line_MHz": 0.133}, "C1": {"Vzz_1e21_V_per_m2": 4.13, "asymmetry": 0.38}, "C2": {"Vzz_1e21_V_per_m2": 4.13, "asymmetry": 0.39}, "C3": {"Vzz_1e21_V_per_m2": 4.16, "asymmetry": 0.4}, "C4": {"Vzz_1e21_V_per_m2": 4.11, "asymmetry": 0.38}, "O1": {"Vzz_1e21_V_per_m2": -12.7, "asymmetry": 0.5, "isotope": "17O", "quadrupole_coupling_size_MHz": 7.87, "highest_NQR_line_MHz": 2.26}, "O2": {"Vzz_1e21_V_per_m2": -12.8, "asymmetry": 0.51, "isotope": "17O", "quadrupole_coupling_size_MHz": 7.9, "highest_NQR_line_MHz": 2.27}, "O3": {"Vzz_1e21_V_per_m2": -12.6, "asymmetry": 0.52, "isotope": "17O", "quadrupole_coupling_size_MHz": 7.83, "highest_NQR_line_MHz": 2.24}, "O4": {"Vzz_1e21_V_per_m2": -12.6, "asymmetry": 0.51, "isotope": "17O", "quadrupole_coupling_size_MHz": 7.83, "highest_NQR_line_MHz": 2.24}, "O5": {"Vzz_1e21_V_per_m2": -13.0, "asymmetry": 0.49, "isotope": "17O", "quadrupole_coupling_size_MHz": 8.02, "highest_NQR_line_MHz": 2.31}, "O6": {"Vzz_1e21_V_per_m2": -13.0, "asymmetry": 0.49, "isotope": "17O", "quadrupole_coupling_size_MHz": 8.03, "highest_NQR_line_MHz": 2.31}, "O7": {"Vzz_1e21_V_per_m2": -12.5, "asymmetry": 0.53, "isotope": "17O", "quadrupole_coupling_size_MHz": 7.75, "highest_NQR_line_MHz": 2.22}, "O8": {"Vzz_1e21_V_per_m2": -12.8, "asymmetry": 0.51, "isotope": "17O", "quadrupole_coupling_size_MHz": 7.94, "highest_NQR_line_MHz": 2.28}}}, "structure": {"cell": {"a": 11.909, "b": 11.904, "c": 13.282, "beta": 99.79}, "sites": [["Li", "8f", 0.0024, 0.1699, 0.0049], ["Li", "8f", 0.0055, 0.4047, 0.9112], ["Li", "8f", 0.0826, 0.024, 0.158], ["Li", "8f", 0.1669, 0.4434, 0.7501], ["H", "8f", 0.0734, 0.2965, 0.1871], ["H", "8f", 0.1657, 0.1795, 0.7665], ["H", "8f", 0.2311, 0.1166, 0.4248], ["H", "8f", 0.2322, 0.3597, 0.0324], ["C", "8f", 0.0516, 0.3616, 0.1274], ["C", "8f", 0.1111, 0.2086, 0.6954], ["C", "8f", 0.1588, 0.0884, 0.3666], ["C", "8f", 0.2514, 0.1076, 0.0417], ["O", "8f", 0.0097, 0.3284, 0.0393], ["O", "8f", 0.0607, 0.0971, 0.3878], ["O", "8f", 0.0685, 0.1343, 0.6331], ["O", "8f", 0.0713, 0.462, 0.1528], ["O", "8f", 0.0962, 0.312, 0.6836], ["O", "8f", 0.1499, 0.1045, 0.0551], ["O", "8f", 0.1635, 0.4233, 0.8949], ["O", "8f", 0.1821, 0.0506, 0.2843]], "relaxed_in": "r²SCAN+rVV10", "starting_structure": "a measured one from the Crystallography Open Database"}, "ground_state": {"method": "r²SCAN+rVV10", "program": "dft", "energy_above_hull_meV_per_atom": 127, "magnetic_order": "none"}, "run_times": {"this_property": ["r²SCAN+rVV10 single point with electric field gradients (80 atoms, 48 k-points): 30 s on 16 vCPUs (AMD EPYC)."]}}